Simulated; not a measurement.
{"formula": "Ni3Ir", "space_group": "Pmmn", "property": "plasma frequency and Fermi velocity", "method": {"name": "r²SCAN", "program": "The DFT code and BoltzTraP2 26.3.1", "known_error": "In our tests on 28 metals, its plasma frequencies missed the measured ones by 13% in the median and were mostly too high, most of all in the magnets Fe and FeSn, at 1.7 and 2.6 times the measured."}, "notes": ["BoltzTraP2 interpolated the bands from 2409 irreducible k-points. The sums over the Fermi surface are at 300 K, without spin–orbit coupling. The plasma frequency is Drude's, unscreened. All electrons are taken to have one mean free path λ, which isn't calculated. Correlations that make electrons heavier are left out.", "These are the figures of the magnetic order that is given, and can change much with that order.", "The remaining notes are on the crystal's structure and ground state.", "The magnetic orders were compared without spin–orbit coupling, which is strong on Ir, and can change which is lowest.", "r²SCAN can give a metal moments that are too large, or that the real one lacks, and can choose the wrong order."], "values": {"plasma_frequency_eV": 4.58, "rms_fermi_velocity_1e5_m_per_s": 2.91, "resistivity_times_mean_free_path_1e-16_ohm_m2": 9.53, "lowest_plasma_frequency_eV": 4.15, "highest_plasma_frequency_eV": 4.87, "resistivity_times_mean_free_path_along_best_axis_1e-16_ohm_m2": 7.87, "resistivity_times_mean_free_path_along_worst_axis_1e-16_ohm_m2": 12.8, "spin_polarisation_of_current_percent": 55}, "structure": {"origin_choice": 2, "cell": {"a": 4.143, "b": 5.095, "c": 4.405}, "sites": [["Ni", "2a", 0.25, 0.25, 0.1669], ["Ni", "4e", 0.25, 0.001, 0.6625], ["Ir", "2b", 0.25, 0.75, 0.1664]], "relaxed_in": "r²SCAN", "starting_structure": "a calculated one from the Alexandria database"}, "ground_state": {"method": "r²SCAN", "program": "dft", "energy_above_hull_meV_per_atom": 36, "magnetic_order": "ferromagnetic"}, "notes_on_the_results": {"notes": ["The plasma frequency is 4.87 eV along b, 4.70 along a and 4.15 along c, with a root mean square of 4.58.", "The resistivity times λ is 7.87 × 10⁻¹⁶ Ω m² along b, 9.13 along a and 12.8 along c, with a harmonic mean of 9.53.", "The mean plasma frequency is 4.04 eV for the majority spin and 2.16 eV for the minority spin, which add in squares. In these sums the two spins have 0.18 and 0.92 states per eV and atom, with root-mean-square velocities of 6.38 and 1.50 × 10⁵ m/s. With one relaxation time, the current's spin polarisation is 55%, in favour of the majority spin.", "The remaining notes are on the crystal's structure and ground state.", "Another structure of this formula, one from Alexandria in space group Pnma, lies 21 meV per atom below the crystal."]}, "run_times": {"this_property": ["r²SCAN single point with band energies, 13 runs (8 atoms, 896 k-points, spin-polarised): from 17 s (bands at 144 k-points) to 49 s (bands at 320 k-points) on 16 vCPUs, summing to 4.9 min.", "BoltzTraP2, band interpolation and Boltzmann transport, 4 runs (8 atoms): from 22 s (16 bands, 144 irreducible k-points) to 50 s (17 bands, 2,409 irreducible k-points) on 4 vCPUs (Intel Xeon), summing to 2.0 min.", "Together these used 87 vCPU-minutes."]}}